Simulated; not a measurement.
{"material": "5 layers of BN, stacked as Ab Bc Ab Bc Cb", "series": ["5 layers of BN: the stacking changes"], "method": "Plane-wave PAW DFT in VASP, with static nuclei and a dipole correction, for a free-standing stack. It's relaxed in r²SCAN+rVV10 at 550 eV and 15×15 k-points, and again in each of rev-vdW-DF2, optB86b-vdW and LDA, on that method's own lattice. The lattice is the lone layer's. HSE06-D3(BJ) gives single points on the r²SCAN+rVV10 structures, at 450 eV and 12×12 k-points. Levels are generalised Kohn–Sham ones, on the mesh and the lines of symmetry, or for HSE06 on its mesh and at the main method's edges and valleys. Spin–orbit coupling is left out unless it's named, and starts with spin were tried in r²SCAN+rVV10. Each layer's type of structure is assumed, and it may never have been made in that form. The stacking is chosen, and keeps its threefold symmetry. It needn't be the lowest. The FFT grids are set by hand, so that compared runs share them, and VASP warns wherever one is under its accurate size.", "definitions": "A stacking's letters are its planes' sites from the bottom, with capitals for the anions and a space between layers. Two layers are parallel if the sites run the same way from the first plane of each to its second. The binding energy is against the layers alone on the same lattice, per area of one interface, and a spacing is between the facing planes of atoms. The potential's step is the electrostatic potential in the vacuum above less that below, and so is positive where the dipole points up. An electron's vacuum level is that much higher below than above. The polarisation is the dipole per area, which is ε₀ times the step. The moved electrons are those that cross the middle of a gap as the layers are put together.", "known_errors": ["Against measurements, r²SCAN+rVV10's mean absolute error, as a share of their mean, is 16% for the steps of BN's and four dichalcogenides' parallel stacks of 2 to 6 layers (chiefly Wang et al., arXiv:2108.07659, and Cao et al., arXiv:2407.20303; 14 values, mostly too low; 18% in changes between like cases, with 13 of 16 the right way; mark met); 0.3% for hexagonal layers' lattice constants, against their bulk crystals' (11 values, mostly too high; 2.2% in changes between like cases, with 53 of 53 the right way; mark met); 1.6% for the distances between layers' middles, against their bulk crystals' (13 values, mostly too high; 3.4% in changes between like cases, with 67 of 67 the right way; mark met). The marks are our own, and were set beforehand.", "r²SCAN+rVV10's steps are 10% off measured ones in bilayers and 20% in thicker stacks, for BN and dichalcogenides. It puts MoS₂'s above those of WS₂, MoSe₂ and WSe₂, where the one study of all four puts it lowest.", "The LDA has no long-range dispersion. Its binding energies in an early sample of bilayers differ from r²SCAN+rVV10's by 34% (144 cases, mostly below, and 50% at worst).", "Band edges and gaps weren't checked against measurements. These methods' gaps, HSE06's included, are usually under a free layer's quasiparticle gap."], "layers": [{"layer": "BN", "structure": "a flat honeycomb", "r²SCAN+rVV10": {"own_lattice_constant_A": 2.498, "strain_percent": 0.0, "size_of_its_own_step_V": 0.0}}], "each_layer_against_the_one_below": ["parallel", "parallel", "parallel", "antiparallel"], "lattice_constant_A": {"r²SCAN+rVV10": 2.498, "rev-vdW-DF2": 2.509, "optB86b-vdW": 2.51, "LDA": 2.489}, "binding_energy_meV_per_A2": {"r²SCAN+rVV10": 21.48, "LDA": 10.22}, "spacings_from_the_bottom_A": {"r²SCAN+rVV10": [3.276, 3.261, 3.262, 3.289], "rev-vdW-DF2": [3.272, 3.258, 3.259, 3.289], "optB86b-vdW": [3.258, 3.247, 3.248, 3.275], "LDA": [3.227, 3.228, 3.23, 3.254]}, "potential's_step_mV": {"r²SCAN+rVV10": 120.1, "rev-vdW-DF2": 138.4, "optB86b-vdW": 143.6, "LDA": 150.1, "HSE06-D3(BJ)": 113.6}, "methods_agree_on_its_sign": "yes", "polarisation_pC_per_m": {"r²SCAN+rVV10": 1.063, "rev-vdW-DF2": 1.225, "optB86b-vdW": 1.271, "LDA": 1.329, "HSE06-D3(BJ)": 1.006}, "rise_of_the_mean_potential_at_the_atoms_from_each_layer_to_the_next_mV": {"r²SCAN+rVV10": [139.0, -114.6, 117.8, -22.5], "rev-vdW-DF2": [157.1, -129.0, 132.8, -24.2], "rev-vdW-DF2 with spin–orbit coupling": [157.2, -129.0, 132.8, -24.3], "optB86b-vdW": [157.0, -133.2, 137.3, -19.2], "LDA": [157.3, -136.7, 140.3, -12.7], "HSE06": [129.6, -110.1, 112.6, -18.7]}, "electrons_moved_up_across_each_gap_1e12_per_cm2": {"r²SCAN+rVV10": [-3.29, 3.27, -3.27, 0.17]}, "gap_eV": {"r²SCAN+rVV10": 4.811, "rev-vdW-DF2": 4.174, "rev-vdW-DF2 with spin–orbit coupling": 4.174, "optB86b-vdW": 4.185, "LDA": 4.043, "HSE06": 5.545}, "valence_and_conduction_edges_against_the_vacuum_above_eV": {"r²SCAN+rVV10": [-5.972, -1.162], "rev-vdW-DF2": [-5.899, -1.725], "rev-vdW-DF2 with spin–orbit coupling": [-5.899, -1.725], "optB86b-vdW": [-5.863, -1.678], "LDA": [-5.985, -1.942], "HSE06": [-6.509, -0.964]}, "their_places": {"r²SCAN+rVV10": ["K, with 98%, 0%, 2%, 0% and 0% on the layers from the bottom", "M, with 0%, 9%, 23%, 43% and 25% on the layers from the bottom"], "rev-vdW-DF2 with spin–orbit coupling": ["K, with 98%, 0%, 2%, 0% and 0% on the layers from the bottom", "M, with 0%, 7%, 20%, 45% and 28% on the layers from the bottom"], "HSE06": ["K, with 97%, 0%, 3%, 0% and 0% on the layers from the bottom", "M, with 0%, 8%, 23%, 42% and 26% on the layers from the bottom"]}, "r²SCAN+rVV10_structure": {"cell_A": [[2.1632, -1.2489, 0.0], [2.1632, 1.2489, 0.0], [0.0, 0.0, 27.0]], "fractional_positions": {"N": "0.0000 0.0000 0.2577; 0.3333 0.3333 0.3791; 0.0000 0.0000 0.4999; 0.3333 0.3333 0.6207; 0.6667 0.6667 0.7426", "B": "0.3333 0.3333 0.2578; 0.6667 0.6667 0.3791; 0.3333 0.3333 0.4999; 0.6667 0.6667 0.6207; 0.3333 0.3333 0.7425"}}, "run_times": ["r²SCAN+rVV10 relaxation in VASP, 3 runs (2 atoms): 38 to 86 s each on 8 vCPUs (AMD EPYC).", "r²SCAN+rVV10 relaxation in VASP (10 atoms): 436 s on 16 vCPUs (AMD EPYC).", "r²SCAN+rVV10 single point and bands in VASP (10 atoms): 157 s on 32 vCPUs (AMD EPYC).", "rev-vdW-DF2 relaxation in VASP, 3 runs (2 to 10 atoms): 40 to 372 s each on 8 vCPUs (AMD EPYC).", "rev-vdW-DF2 single point and bands in VASP (10 atoms): 91 s on 16 vCPUs (AMD EPYC).", "rev-vdW-DF2 single point and bands with spin–orbit coupling in VASP (10 atoms): 320 s on 32 vCPUs (Intel Xeon).", "optB86b-vdW relaxation in VASP, 3 runs (2 to 10 atoms): 53 to 467 s each on 8 vCPUs (AMD EPYC).", "optB86b-vdW single point and bands in VASP (10 atoms): 366 s on 16 vCPUs (Intel Xeon).", "LDA relaxation in VASP, 3 runs (2 to 10 atoms): 17 to 280 s each on 8 vCPUs (AMD EPYC).", "LDA single point and bands in VASP (10 atoms): 58 s on 16 vCPUs (Intel Xeon).", "r²SCAN+rVV10 single points with spin in VASP (10 atoms): 1,396 s on 16 vCPUs (Intel Xeon).", "r²SCAN+rVV10 single points of the layers, together and alone, in VASP (10 atoms): 305 s on 16 vCPUs (AMD EPYC).", "HSE06-D3(BJ) single point in VASP (10 atoms): 477 s on 32 vCPUs (Intel Xeon)."]}